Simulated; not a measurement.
{"formula": "Na5Co2S4Br", "space_group": "I4mm", "property": "lattice thermal conductivity", "of": {"temperature_K": 600}, "method": {"name": "the phonons' Boltzmann equation with three-phonon, four-phonon and isotope scattering but none by spins, and wave-like tunnelling between branches, on forces from r²SCAN", "program": "The DFT code, phono3py 4.13 and FourPhonon 1.3, with our own scripts for the force constants", "known_error": "In our tests near 300 K, some in PBEsol, crystals that were too anharmonic for this method or had imaginary modes came out at 0.3 to 4 times the measured value."}, "notes": ["The crystal is taken as perfectly ordered, and any mixing of its elements on one kind of site, as in a solid solution, would usually lower the conductivity, and greatly if their masses differ widely.", "The forces are those of the antiferromagnetic state that was calculated, at 0 K. Heat that the spins carry is left out, and so is their scattering of phonons. That scattering would lower the lattice's part, above all where the spins are disordered. In our test at 300 K, MnF₂, MnO and MnTe, and NiO and Fe₂O₃ with a U, came out at 0.7 to 1.4 times their measured conductivities, but Cr₂O₃ at 3.4 times.", "An element's sites are numbered in the order in which the structure lists them.", "Wavevectors q are in the reciprocal axes of the conventional cell.", "The remaining notes are on the crystal's structure and ground state.", "r²SCAN can choose the wrong magnetic order, or give one to a crystal that really has none."], "caution": "Some of these results are doubtful; see the notes after them.", "values": {"conductivity_W_per_m_K": null}, "structure": {"cell": {"a": 9.079, "c": 6.223}, "sites": [["Na", "2a", 0, 0, 0], ["Na", "8c", 0.2156, 0.2156, 0.3616], ["Co", "4b", 0, 0.5, 0.3076], ["S", "8d", 0.3113, 0, 0.0577], ["Br", "2a", 0, 0, 0.5333]], "relaxed_in": "r²SCAN", "starting_structure": "a calculated one from the Open Quantum Materials Database"}, "ground_state": {"method": "r²SCAN", "program": "dft", "energy_above_hull_meV_per_atom": 0, "magnetic_order": "antiferromagnetic"}, "notes_on_the_results": {"notes": ["The conductivity isn't settled, since in displacements as large as thermal motion's at 600 K the cubic forces are 36.4% of the harmonic ones, and we trust force constants of the lattice at rest only up to 30%. The fitted force constants give no imaginary phonon.", "Its phonons' widths are on average 10.0% of their frequencies, where we trust this perturbation theory only up to 8%. Without four-phonon scattering, whose calculated rates are unsure once they are so high, the mean width would be 6.1%. The solution itself came to 0.84 W/(m K), as a mean over directions. That and the figures below may be far off, and count as no values. In our tests, crystals that were too anharmonic mostly came out at 0.4 to 0.9 times their measured conductivities, but CuI at 4 times. The force constants were fitted to the forces in 118 randomly displaced supercells, with Born charges found by perturbation theory with PBEsol+U, on the crystal as relaxed in that, with a U of 3.32 eV on Co.", "By direction, the solution came to 0.71 W/(m K) in the plane of a and b, and 1.10 along c.", "The heat capacity is 1.90 MJ/(m³ K). In displacements as large as classical thermal motion's, the cubic forces are 36% of the harmonic ones. The strongest bonds set that figure, which says little of a loosely held atom. Over all the modes, most of which carry little heat, the phonons' widths are on average 10.0% of their frequencies, and would be 6.1% without four-phonon scattering. Four-phonon collisions make 20% of the scattering of those that carry the heat.", "Half of the heat is carried by phonons below 41 cm⁻¹, and nine tenths below 133, in a spectrum that reaches 343 and whose widest gap runs from 240 to 262. Half is carried by free paths of over 6.6 nm, in modes that hold 0.64% of the heat capacity. Half is carried by phonons that are faster than 2.3 km/s, and half by those that live longer than 2.6 ps. These medians follow whichever modes still carry the heat, so more scattering can raise them.", "By frequency, in steps of 25 cm⁻¹ from zero, the shares of the heat are 29, 31, 9, 13, 7, 3, 1, 1 and 1%, with 4% above 225. By branch, counted from the lowest at each wavevector, the first 6 carry 24, 23, 20, 3, 5 and 7%, and the other 30 together 19%.", "These are the 8 modes with the largest shares of the heat on this mesh of 882 wavevectors, each with its number of equivalent wavevectors, its frequency, speed and lifetime, and their joint share: branch 1 at q = (1/7, 0, 0), ×4, 12 cm⁻¹, 2.3 km/s, 63 ps, 7.5%; branch 3 at q = (0, 0, 1/9), ×2, 28 cm⁻¹, 4.6 km/s, 13 ps, 3.8%; branch 3 at q = (1/7, 0, 1/9), ×8, 35 cm⁻¹, 4.2 km/s, 4.7 ps, 3.6%; branch 1 at q = (1/7, 0, 1/9), ×8, 19 cm⁻¹, 2.3 km/s, 14 ps, 3.1%; branch 3 at q = (1/7, 0, 0), ×4, 24 cm⁻¹, 4.5 km/s, 6.3 ps, 2.9%; branch 2 at q = (1/7, 0, 1/9), ×8, 21 cm⁻¹, 2.6 km/s, 9.9 ps, 2.9%; branch 2 at q = (1/7, 0, 0), ×4, 13 cm⁻¹, 2.4 km/s, 22 ps, 2.8%; branch 2 at q = (1/7, 1/7, 1/9), ×8, 24 cm⁻¹, 2.4 km/s, 12 ps, 2.5%. The modes nearest Γ also stand for the longer waves that the mesh misses, so their shares, and those of the lowest frequencies, depend on the mesh. The four-phonon rates are sampled at random, so the lifetime and share of a mode that is scattered mostly that way can be far off.", "It would be 21% higher without four-phonon scattering, the same with one isotope of each element, and the same by relaxation times. Tunnelling between modes gives 33% of it, or 0.28 W/(m K), which is left out of the shares of the heat above. Our own correction for the longest sound waves, which phono3py's mesh samples poorly, gives 10% of the conductivity. In grains of 100 nm, whose walls scatter every phonon, it is 0.74 W/(m K), or 88% as much. That includes 0.28 W/(m K) of tunnelling, which was calculated again with the walls' scattering added to the modes' widths. Of the heat in those grains, tunnelling aside, half is carried below 48 cm⁻¹ and nine tenths below 149, and the lowest three branches carry 60%. With tunnelling, the conductivity within such a grain is 0.62 W/(m K) along a, 0.62 along b and 1.00 along c. Tunnelling isn't calculated again for the mean values without four-phonon scattering and with one isotope of each element, but is held at 0.28 W/(m K).", "By the fitted force constants, the lowest optical mode at Γ is 80 cm⁻¹, moving the atoms mostly perpendicular to c, with 75% of its kinetic energy on Br and 14% on Co; and the lowest mode of the waves that double the cell, at q = (1/2, 1/2, 0), is 32 cm⁻¹, with 43% of its kinetic energy on Br and 37% on Na (37% on Na2). Under 40 cm⁻¹ the fit can be off by tens of cm⁻¹, and can hide a weak instability. A mode can be low because its atoms are heavy, so these shares needn't show which atom is held most loosely.", "At 600 K its phonons are strongly damped. Heat then also shifts their frequencies, which is left out, and can change the value by a third or more.", "A separate calculation of its harmonic spectrum, by frozen waves, found no imaginary mode at its own wavevectors.", "The remaining notes are on the crystal's structure and ground state.", "Without a U, the gap in r²SCAN of a compound with moments on an open d shell can be several times too narrow."]}, "run_times": {"this_property": ["Drawing of randomly displaced supercells: 2 s on 4 vCPUs (AMD EPYC).", "r²SCAN single point, 122 runs (spin-polarised): from 13 s (36 atoms, 9 k-points) to 52 s (36 atoms, 36 k-points) on 16 vCPUs (AMD EPYC), summing to 47 min.", "PBEsol+U single point, 5 runs (12 atoms, spin-polarised): from 9 s (3×3×3 k-mesh, light settings) to 34 s (160 k-points) on 4 vCPUs (AMD EPYC), summing to 77 s.", "PBEsol+U search for the lowest filling of the orbitals, 2 runs (12 atoms, 3×3×3 k-mesh, spin-polarised, light settings): 11 to 28 s each on 4 vCPUs (AMD EPYC).", "PBEsol+U relaxation (12 atoms, 32 k-points, spin-polarised, 5 steps): 24 s on 4 vCPUs (AMD EPYC).", "PBEsol+U single point with band energies (12 atoms, 160 k-points, bands at 51 k-points, spin-polarised): 14 s on 16 vCPUs (AMD EPYC).", "PBEsol+U single point with band energies, 2 runs (12 atoms, 160 k-points, spin-polarised): 35 s (bands at 17 k-points) and 39 s (bands at 26 k-points) on 4 vCPUs (AMD EPYC).", "PBEsol+U DFPT permittivity and Born charges with their ground state (12 atoms, 81 k-points, further k-points of its own for the field's response, spin-polarised): 48 s on 16 vCPUs (AMD EPYC).", "phono3py and FourPhonon, phonon Boltzmann transport with three-phonon scattering and randomly sampled four-phonon processes, after a fit of force constants to given forces (12 atoms, 882 three-phonon q-points): 5.3 min on 16 vCPUs (AMD EPYC).", "Together these used 14 vCPU-hours."]}}